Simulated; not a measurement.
{"formula": "SrPdIrO6", "space_group": "P-31c", "property": "Bader charges", "method": {"name": "r²SCAN, with Bader's analysis of the density", "program": "our DFT code", "known_error": "In our tests on over 100 crystals, our DFT code's and VASP's mean charges of an element differed by 0.01 e in the median, and by about 0.3 e at most, in perchlorates, where our DFT code's match a calculation with all the electrons."}, "notes": ["A Bader charge is not an oxidation state: in a salt it's usually smaller, and in an alloy it also counts how the atoms share the space.", "Our own script averages the atoms' charges, and gives any maximum of the density on a bond between two like atoms of a non-metal or metalloid to those atoms.", "The values leave out spin–orbit coupling.", "The remaining notes are on the crystal's structure and ground state.", "The magnetic orders were compared without spin–orbit coupling, which is strong on Ir, and can change which is lowest.", "r²SCAN can choose the wrong magnetic order, or give one to a crystal that really has none."], "caution": "The crystal's structure or ground state is in some doubt; see the notes after the results.", "structure": {"cell": {"a": 5.199, "c": 10.728}, "sites": [["Sr", "2b", 0, 0, 0], ["Pd", "2c", "1/3", "2/3", 0.25], ["Ir", "2d", "2/3", "1/3", 0.25], ["O", "12i", 0.0093, 0.3746, 0.6504]], "relaxed_in": "r²SCAN", "starting_structure": "a calculated one from the Alexandria database"}, "values": {"mean_charges_e": {"Sr": 1.71, "Pd": 1.54, "Ir": 2.26, "O": -0.92}, "mean_basin_volumes_Å3": {"Sr": 17.7, "Pd": 11.1, "Ir": 10.8, "O": 14.3}}, "ground_state": {"method": "r²SCAN", "program": "our DFT code", "energy_above_hull_meV_per_atom": 0, "magnetic_order": "antiferromagnetic"}, "notes_on_the_results": {"notes": ["The remaining notes are on the crystal's structure and ground state.", "Without a U, the gap in r²SCAN of a compound with moments on an open d shell can be several times too narrow."]}, "run_times": {"this_property": ["Our DFT code, r²SCAN single point with Bader charges (18 atoms, 196 k-points, spin-polarised): 26 s on 16 vCPUs (AMD EPYC)."]}}